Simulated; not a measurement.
{"fragment": "HCl", "formula": "HCl", "covered_by": "Cl*, 6 in the cell, or 5.6 a nm²", "face": "Rh(211)", "about": "Part of a network of reactions for the thermal atomic layer deposition of Rh on itself. The slab was cut from the crystal at rev-vdW-DF2's lattice (a = 3.811 Å), and is 8.4 Å thick, with its lowest 50% of atoms held. It has (111) terraces three atoms wide, between (100) steps. In rev-vdW-DF2's tests of this slab with Cl, CO and an adatom, a finer k-mesh than the energies' moved an energy of adsorption by up to 0.02 eV (1.3%), a wider cell (where the site was the same) by 0.006 eV (0.4%), and more held layers by 0.03 eV (1.7%), where the percentages are of those energies' mean size. The clean slab has no moment in rev-vdW-DF2, but r²SCAN+rVV10 has a magnetic state that is 2 meV an atom lower, which isn't used.", "method": "Plane-wave PAW DFT in our DFT code. rev-vdW-DF2 made the structures and vibrations, from starts that learned potentials proposed, and r²SCAN+rVV10, optB88-vdW and RPBE are single points on those structures. optB88-vdW is close kin to rev-vdW-DF2, so their agreement shows little. RPBE has no dispersion, so it binds large fragments too weakly, to the slab and to each other. A star marks what is adsorbed. Energies are electronic, with no zero-point energy unless they say so. PET-MAD ran with D3 dispersion. The slab is Rh72, with its lowest 36 atoms held, in a cell of 1.07 nm² by 25 Å, with a dipole correction. Its k-mesh is 2×2 shifted for structures and 3×3 for energies, which are extrapolated from a Gaussian smearing of 0.2 eV. Each energy had a search for lower electronic states. rev-vdW-DF2's also tested for a magnet, and the other methods have spin only where it found one. In a bond or a structure the slab's atoms are marked (s) and the layer's (l), and z is from the slab's highest atom under the layer alone. Atoms count as bonded within 1.22 times the sum of their covalent radii plus 0.1 Å, and hollows of different stacking aren't told apart. Wavenumbers are with the slab held still, so by the reduced mass the stretch of a bond to one of its atoms is too low, by up to about half where that atom is much the lighter. The layer is held still too, so the stretch of a heavy atom's bond to one of its light atoms can be several times too low. The layer's copies are spectators, and whatever the equation names is added to them. Every structure has that same count, which stay whole on the slab but are arranged anew, and its energy is taken against the layer alone, as its own search arranged it, which needn't be the lowest way. What is added can squeeze the spectators into the rest of a small cell, which can cost more than on a wide face at this coverage. Only a metal atom that is added, bare or in a complex, may bond to spectators, and not if one of its ligands is their like. Any other bond to one counts as another species, and so as another step. Whether such a layer would form, or last at a process's temperature, isn't tested here.", "the_layer_alone_in_rev-vdW-DF2": {"copies_by_their_bonds": {"Cl to 3 Rh": 3, "Cl to 2 Rh": 3}}, "known_errors": ["Against 9 binding energies of H, O and small molecules on Ru, Rh and Ir, derived from measurements, the mean absolute error was 0.33 eV (29% of the mean size) in rev-vdW-DF2, 0.49 (43%) in r²SCAN+rVV10, 0.33 (29%) in optB88-vdW and 0.29 (25%) in RPBE. In rev-vdW-DF2, all of them were too strong. RPBE's error is mostly that of NH₃ and two alkanes, which it binds too weakly or not at all. In rev-vdW-DF2, 7 differences between them of over 0.2 eV (0.61 on average) were 25% off, and 100% had the right sign. So rev-vdW-DF2 missed our pass mark (0.2 eV and 25%, with differences under 50% off and 85% right in sign). Trends between faces are barely tested. No measured case had a halogen, a precursor or a large ligand, or was on Mo or a compound.", "That check is of clean faces. Among spectators only two values were checked, water's binding among O on Ru and CO's barrier to burning among O on Rh (with 0.44 of a layer, against the measured 0.5), and the mean absolute error was 0.18 eV (20% of the mean size) in rev-vdW-DF2, 0.33 (37%) in r²SCAN+rVV10, 0.18 (21%) in optB88-vdW and 0.27 (30%) in RPBE. These are too few for a pass.", "A lower arrangement may exist. A fragment that is no step's reactant has seldom had such a start.", "Of 161 random states and tops on covered faces, a search twice as long from another seed found one lower by over 0.1 eV for 29 (18%), by 1.12 eV at most, and only a higher one for 25. It found one for 1 of the 2 that had none.", "In 14 random cases with no spin in the narrower cells, VASP's r²SCAN+rVV10 gave the saddles' heights over their two ends within 0.008 eV of this program's on average (1.0% of their mean size), and 0.04 eV at worst."], "search": "The learned potential PET-MAD relaxed 68 starts, and then 32 changes to the lowest. Some were set aside, as it bonded to a spectator (5 starts); it broke up (3 starts). Another learned potential relaxed the lowest again. DFT relaxed 3 of the proposed structures.", "reaction": "HCl(g) → HCl*", "its_energy_eV": {"covered": {"rev-vdW-DF2": -0.51, "r²SCAN+rVV10": -0.67, "optB88-vdW": -0.53, "RPBE": 0.16, "range": "0.83 eV, 178% of their mean size (0.16 eV without RPBE)", "signs": "differ, but only by RPBE's"}}, "in_rev-vdW-DF2": {"bonded": "Cl to 1 Rh", "bonds_to_the_slab_Å": {"Cl1–Rh(s)": [2.52]}, "own_bonds_Å": {"Cl1–H2": 1.33}, "bader_charge_e": 0.07, "bader_charges_e": {"Cl1": -0.26, "H2": 0.33}, "work_function_eV": {"the_layer_alone": 5.68, "with_it": 5.55}, "wavenumbers_cm-1": "74 101 142 340 555 2332", "to_the_nearest_spectators_Å": ["H2–Cl(l) 2.21", "Cl1–Cl(l) 3.55", "Cl1–Cl(l) 3.82"], "structure_Å": "Cl1 0.00 0.00 1.67; H2 -1.32 -0.09 1.56; Rh(s) 0.62 0.51 -0.72; Cl(l) -3.52 -0.35 1.69; Cl(l) 2.37 2.64 1.82; Cl(l) 0.64 -3.76 1.63"}, "notes": ["On the clean face it relaxed to Cl* + H*."], "run_times": ["a search for a fragment's layers with the learned potential PET-MAD (90 atoms): 3,252 s on 16 vCPUs (AMD EPYC).", "anneals by molecular dynamics, and relaxations with a learned potential, and not DFT (78 atoms): 102 s on one shared H100.", "relaxations with a learned potential, and not DFT, 2 runs (78 to 80 atoms): 1 to 2 s each on one shared H100.", "rev-vdW-DF2 relaxation of a slab in our DFT code, 7 runs (78 to 80 atoms): 85 to 279 s each on 16 vCPUs (AMD EPYC, Intel Xeon).", "rev-vdW-DF2 single point on a slab in our DFT code, with a search for lower electronic states, 3 runs (78 to 80 atoms): 26 to 369 s each on 16 vCPUs (AMD EPYC).", "a search for a fragment's poses with the learned potential PET-MAD (74 atoms): 260 s on 16 vCPUs (Intel Xeon).", "a search for a fragment's poses among spectators with the learned potential PET-MAD (80 atoms): 352 s on 16 vCPUs (AMD EPYC).", "r²SCAN+rVV10 single point on a slab in our DFT code, with a search for lower electronic states, 2 runs (78 to 80 atoms): 167 to 249 s each on 16 vCPUs (AMD EPYC).", "optB88-vdW single point on a slab in our DFT code, with a search for lower electronic states, 2 runs (78 to 80 atoms): 74 to 77 s each on 16 vCPUs (AMD EPYC, Intel Xeon).", "RPBE single point on a slab in our DFT code, with a search for lower electronic states, 2 runs (78 to 80 atoms): 60 to 84 s each on 16 vCPUs (AMD EPYC, Intel Xeon).", "rev-vdW-DF2 force constants of an adsorbate by finite differences in our DFT code (80 atoms): 189 s on 16 vCPUs (AMD EPYC)."]}